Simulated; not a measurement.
{"material": "amorphous Si₆₀La₂₄Al₁₆ oxide", "nominal_atomic_percent": {"Al": 5.71, "La": 8.57, "O": 64.29, "Si": 21.43}, "how_its_cells_were_made": "The learned potential PET-MAD-S 1.6 cooled 6 melts of about 98 atoms (starting temperature 3800 to 4400 K) at 84 to 96 K/ps, with its pressure corrected to DFT's, to 45% of their starting temperature, and then to 300 K in a few ps. VASP, in r²SCAN+rVV10 without spin, then relaxed each glass's atoms and volume at 0 K. Springs kept the hot anions from pairing. So fast a quench leaves more disorder than a real glass has, and the composition may really crystallise or unmix.", "cells": 6, "density": {"method": "The volume that VASP's r²SCAN+rVV10 gave after the learned potential's quench.", "known_error": "It was 4% from the measured density (root mean square) in 45 oxide glasses and dense films.", "g_per_cm3": 3.49}, "thermal_conductivity": {"method": "Calculated by the harmonic theory of Allen and Feldman, in r²SCAN+rVV10 without spin, by our plane-wave PAW DFT code. That relaxed each cell's atoms again at its volume, to 0.003 eV/Å, and found its force constants by perturbation theory, at 500 eV and Γ. They were interpolated to 4×4×4 wavevectors, with the long-ranged forces of the Born charges. A mode's diffusivity sums its couplings to the others by the heat flux, and we gave that sum's delta function a Gaussian's standard deviation of 1.3 to 1.4 meV, which is four spacings of the lower half of the modes. The modes have Bose–Einstein statistics, and the structure is frozen at every temperature. Anharmonicity, the long free paths of sound waves, any electrons' heat and a film's interfaces are left out.", "known_error": "It usually reads low, and it failed its check on films. For about 55 bulk oxide glasses at room temperature, it gave a median 0.8 of the measured value, and 0.65 to 1.1 for eight in ten. About a quarter of those were measured as diffusivities, which we multiplied by our own heat capacities. For 19 oxide and nitride films the median was 0.8 too, but that range was 0.5 to 1.6, and it predicted the changes between one laboratory's films no better than assuming none. In–Zn and In–Ga–Zn oxides read 0.45 to 0.75, and no oxide of Hf or Zr could be checked. Other temperatures are nearly unchecked, and the cold values can be much lower still, as Si₃N₄'s was at 100 K.", "numerical_tests": "In tests on three to fourteen oxide cells each, other k-points, a higher cutoff or HSE06 moved the value at 300 K by under 2%. Twice the atoms moved Al₂O₃'s by 2%, and SiO₂'s by −1 ± 8%. VASP's force constants, with our own sum, agreed within 3% in two cells.", "at_300_k_w_per_m_k": 0.728, "its_standard_error_over_the_cells": 0.02, "by_cell_at_300_k_w_per_m_k": {"1": 0.7, "2": 0.734, "3": 0.808, "4": 0.701, "5": 0.684, "6": 0.744}, "thermal_diffusivity_at_300_k_mm2_per_s": 0.382, "by_temperature_w_per_m_k": {"100 K": 0.375, "150 K": 0.511, "200 K": 0.606, "250 K": 0.676, "300 K": 0.728, "400 K": 0.8, "500 K": 0.845, "600 K": 0.874}}, "minimum_thermal_conductivity": {"method": "Cahill and Pohl's formula, for comparison, with the speeds of sound from Voigt's averages of VASP's r²SCAN+rVV10 elastic constants. For those a learned potential proposed how the ions follow a strain.", "known_error": "For about 75 oxides and nitrides, the value at 300 K was a median 1.0 times the measured one, and 0.7 to 1.6 for eight in ten. Such cells' Young's moduli average about a fifth under the measured ones, so the speeds are probably a tenth low.", "longitudinal_and_transverse_speeds_km_per_s": [5.21, 2.89], "at_300_k_w_per_m_k": 0.93, "at_high_temperature_w_per_m_k": 1.0}, "thermodynamics": {"method": "Our harmonic sums over the same r²SCAN+rVV10 modes of our DFT code, at constant volume.", "known_error": "They weren't checked against measurements. They leave out anharmonicity, expansion, the glass transition and the configurational entropy.", "heat_capacity_j_per_g_k": {"100 K": 0.22, "150 K": 0.328, "200 K": 0.416, "250 K": 0.488, "300 K": 0.546, "400 K": 0.632, "500 K": 0.689, "600 K": 0.727}, "vibrational_entropy_at_300_k_j_per_k_and_mole_of_atoms": 16.9, "zero_point_energy_mev_per_atom": 90.9}, "vibrations": {"method": "Our sums over the same harmonic r²SCAN+rVV10 modes and Allen–Feldman diffusivities of our DFT code, with the cells pooled. A participation ratio is 1 where all atoms share a mode's energy equally.", "known_error": "They weren't checked against measurements. In four cells of various glasses, VASP's wavenumbers agreed within about 5 cm⁻¹ (root mean square). So small a cell describes the lowest band poorly, and overstates a localised mode's participation ratio.", "columns": ["per cent of the modes", "their mean diffusivity in mm²/s", "per cent of the conductivity at 300 K", "their mean participation ratio at Γ", "per cent of the infrared intensity at Γ, by the Born charges of every cell"], "by_wavenumber_per_cm": {"0 to 100": [8.7, 0.632, 21.8, 0.21, 0.9], "100 to 200": [14.8, 0.463, 26.5, 0.39, 3.7], "200 to 300": [12.8, 0.386, 17.8, 0.43, 4.0], "300 to 400": [12.3, 0.346, 13.7, 0.42, 5.9], "400 to 500": [12.0, 0.316, 10.6, 0.44, 11.0], "500 to 600": [6.3, 0.213, 3.2, 0.34, 4.4], "600 to 700": [5.4, 0.22, 2.2, 0.28, 5.1], "700 to 800": [5.7, 0.169, 1.5, 0.23, 6.0], "800 to 900": [3.6, 0.079, 0.3, 0.09, 9.2], "900 to 1000": [7.2, 0.154, 1.0, 0.15, 22.0], "1000 to 1100": [7.5, 0.219, 1.1, 0.18, 19.5], "1100 to 1200": [3.3, 0.237, 0.4, 0.09, 7.4], "1200 to 1300": [0.4, 0.061, 0.0, 0.03, 0.8]}}, "dielectric_response": {"method": "Perturbation theory in r²SCAN+rVV10 by our DFT code, on a shifted 2×2×2 mesh, with the ions' part from the harmonic modes at Γ. One soft mode can dominate that part in a cell, so these are medians over every cell.", "known_error": "These weren't themselves checked against measurements. In 356 oxide cells both constants were a median 2% above those of a method in VASP, whose static constant erred by about 25% against measured oxides. That one was 1.6 to 1.8 times too high for five of nine films with much La or Zr, and only 0.4 to 0.6 of the four highest measured constants, those of Nb₂O₅, SrTa₂O₆, LaLuO₃ and a bismuth borate.", "electronic_dielectric_constant": 2.76, "static_dielectric_constant": 8.97, "mean_born_charges_e": {"Al": 2.74, "La": 3.88, "O": -1.84, "Si": 3.22}}, "run_times": ["r²SCAN+rVV10 relaxation, perturbation theory with a field and Allen–Feldman sums in our DFT code, 6 runs (98 atoms): 359 to 537 s each on 16 vCPUs (AMD EPYC)."]}